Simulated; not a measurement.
{"formula": "Hf11Co4Al9", "space_group": "Cmmm", "property": "magnetic ground state among collinear orders", "method": {"name": "r²SCAN", "program": "dft", "known_error": "On metals of V to Ni other than oxides and halides in our tests, it told rightly whether a magnet has a net moment or is an antiferromagnet in 82 of 96, made strong magnets' net moments 14% too large on average, and gave moments to 13 of 22 that have no magnetic order. Its competing phases and elements may have used any of our builds. Put on one zero, their energies agreed within 0.13 meV per atom in nine of ten, but about one magnetic run in fifty ended in another state."}, "notes": ["The moments are spins alone, and a site's is that within a sphere whose radius is about 0.4 of its atom's shortest bond.", "A label such as Hf5 counts that element's sites, in the structure's order.", "The values with spin–orbit coupling rest on a further run, with no atom moved and the spins started along c. All the others leave it out.", "r²SCAN puts the magnetic metals Cr, Fe and Co too low in energy beside many of their compounds, so one that has been made can seem unstable, most of all where that element is among its competing phases.", "Plain r²SCAN's moments in the antiferromagnetic metals that we tested were about right where the measured ones are large, but 1 to 2 μB too high where those are about 2 μB or less. Plain r²SCAN also gives moments, small or large, to many metals that have no magnetic order."], "caution": "Some of these results are doubtful; see the notes after them.", "values": {"magnetic_order": "antiferromagnetic", "kind_of_order_is_decided_in_this_method": true, "net_moment_μB_per_formula_unit": 0.0, "site_moments_μB": {"Hf5": [0.05, -0.05], "Co": [0.86, -0.86]}, "with_spin_orbit": {"sizes_of_spin_moments_μB": {"Co": 0.85}}, "without_it_on_the_same_k_points": {"sizes_of_spin_moments_μB": {"Co": 0.86}}, "list_of_orders": [{"order": "the ground state's order (spins opposed in all of the Co–Co pairs at 4.08 Å, all at 4.10 Å and none at 6.33 Å)", "energy_meV_per_magnetic_atom": -12.5}, {"order": "spins opposed in all of the Co–Co pairs at 4.08 Å, all at 4.10 Å and all at 6.33 Å", "energy_meV_per_magnetic_atom": -8.3}, {"order": "spins opposed in all of the Co–Co pairs at 4.08 Å, none at 4.10 Å and none at 6.33 Å", "energy_meV_per_magnetic_atom": -5.4}, {"order": "spins opposed in none of the Co–Co pairs at 4.08 Å, all at 4.10 Å and none at 6.33 Å", "energy_meV_per_magnetic_atom": -1.4}, {"order": "no moments", "energy_meV_per_magnetic_atom": 0}]}, "structure": {"cell": {"a": 13.184, "b": 19.953, "c": 3.177}, "sites": [["Hf", "2a", 0, 0, 0], ["Hf", "4g", 0.314, 0, 0], ["Hf", "4i", 0, 0.1577, 0], ["Hf", "4i", 0, 0.3772, 0], ["Hf", "8p", 0.2366, 0.1738, 0], ["Co", "8q", 0.1561, 0.3975, 0.5], ["Al", "2c", 0.5, 0, 0.5], ["Al", "8q", 0.1028, 0.2657, 0.5], ["Al", "8q", 0.1477, 0.0703, 0.5]], "relaxed_in": "r²SCAN", "starting_structure": "a calculated one from the Alexandria database"}, "ground_state": {"method": "r²SCAN", "program": "dft", "energy_above_hull_meV_per_atom": 29}, "notes_on_the_results": {"notes": ["By their coarse meshes of k-points, the list's energies can be several meV off.", "Spins are parallel out to 3.18 Å, and opposed in all of the Co–Co pairs at 4.09 Å and in all at 4.12 Å. The spins form (110) layers 1.2 to 5.3 Å apart, two up and two down.", "This is the lowest state found from 19 collinear starts. The list's distances and energies, per Co, are from rougher runs with fewer k-points, on the structure relaxed from parallel spins. With the two compared states relaxed and with the full k-points, this state lies 25 meV per Co below the state without moments. The list leaves out further states, from −0.8 up."]}}